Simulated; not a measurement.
{"material": "Au₉In₄ with Pd on 4 of 36 Au sites and Pb on 2 of 16 In sites", "family": "alloyed compounds of solder joints and wire bonds", "design": {"compound": "Au9In4", "pad_additive": "Pd", "pad_percent": 10, "solder_additive": "Pb", "solder_percent": 10}, "formula": "Au16Pd2In7Pb", "started_from": "a measured structure of the plain compound (Journal of the Less Common Metals, 1975; Crystallography Open Database 1510591)", "space_group_of_that_start": "P-43m", "method": "r²SCAN, at 0 K, with the cell and atoms relaxed and without spin–orbit coupling", "check_against_measurements": {"summary": "For plain compounds the change of volume passed its check against diffraction, where differences between two missed by 1.6 percentage points (root mean square, 106 crystals), or 2.1 for those of Fe and Co (19). So did an additive's effect on it in alloys without Fe or Co, missing by 0.8 in 10 series. The heat was compared with calorimetry on 52 crystals, and on 11 additions, whose effects it missed by 3.7 kJ for each mole of atoms, against a bar of 2.5, and the energy above rivals is unchecked.", "properties": {"change of volume": {"bar": "missed, with an error in an additive's effect of 1.01 percentage points in alloys with Fe or Co, the only ones that missed, against a bar of 1 and 1.7 for predicting no change", "least_change_taken_as_resolved": "2.2 percentage points"}, "heat of reaction": {"bar": "missed, with an error in a change of 11 kJ for each mole of atoms, against a bar of 8 and 27 for predicting no change", "least_change_taken_as_resolved": "11.1 kJ/mol of atoms"}}}, "warnings": "The compound is in the lowest of the ordered structures that were tried, which isn't always the one that is known, and it may form only when hot or under pressure. Most measured compounds of Cu, Ni, Fe and Co give out more heat than is calculated, so a positive heat needn't mean that one doesn't form. The rivals are the elements and a list of binary compounds, calculated in the same way, with no solid solutions or ternary compounds. Phonons aren't tested.", "volume_change_on_forming_from_the_solid_elements_percent": -6.35, "heat_of_formation_kJ_per_mole_of_atoms": -19.37, "energy_above_its_rivals_kJ_per_mole_of_atoms": 0.49, "rivals_lowest_mixture_by_shares_of_the_atoms": {"Au10In3": 0.078, "Au2Pb": 0.115, "Au7In3": 0.684, "Pd5In3": 0.123}, "largest_move_of_an_atom_on_relaxing_angstrom": 0.45, "largest_strain_of_the_cells_shape_percent": 2.4, "passes_the_test_of_stability": true, "test_of_stability": "On relaxing, no atom moves by over 0.6 Å and the cell's shape strains by at most 12%. The crystal also lies at most 5 kJ for each mole of atoms above its rivals, or, if the compound without additives already lies above its own rivals, at most 5 kJ more than that.", "volume_cubic_angstrom_per_atom": 18.929, "density_g_per_cm3": 14.762, "structure_before_relaxing": {"cell_angstrom": [[9.9813, 0.0, 0.0], [0.0, 9.9813, 0.0], [0.0, 0.0, 9.9813]], "symbols": ["Au", "Au", "Au", "Au", "Au", "Pd", "Pd", "Pd", "Au", "Au", "Au", "Au", "Au", "Au", "Au", "Au", "Au", "Au", "Au", "Au", "Au", "Au", "Au", "Pd", "Au", "Au", "Au", "Au", "Au", "Au", "Au", "Au", "Au", "Au", "Au", "Au", "In", "In", "In", "In", "In", "In", "In", "In", "In", "In", "Pb", "In", "In", "In", "In", "Pb"], "fractional_positions": [[0.101, 0.101, 0.101], [0.101, 0.899, 0.899], [0.899, 0.899, 0.101], [0.899, 0.101, 0.899], [0.335, 0.335, 0.335], [0.335, 0.665, 0.665], [0.665, 0.665, 0.335], [0.665, 0.335, 0.665], [0.824, 0.824, 0.824], [0.824, 0.176, 0.176], [0.176, 0.176, 0.824], [0.176, 0.824, 0.176], [0.361, 0.0, 0.0], [0.0, 0.639, 0.0], [0.639, 0.0, 0.0], [0.0, 0.361, 0.0], [0.0, 0.0, 0.639], [0.0, 0.0, 0.361], [0.134, 0.5, 0.5], [0.5, 0.866, 0.5], [0.866, 0.5, 0.5], [0.5, 0.134, 0.5], [0.5, 0.5, 0.866], [0.5, 0.5, 0.134], [0.186, 0.186, 0.538], [0.186, 0.814, 0.462], [0.814, 0.814, 0.538], [0.814, 0.186, 0.462], [0.538, 0.186, 0.186], [0.462, 0.186, 0.814], [0.538, 0.814, 0.814], [0.462, 0.814, 0.186], [0.186, 0.538, 0.186], [0.814, 0.462, 0.186], [0.814, 0.538, 0.814], [0.186, 0.462, 0.814], [0.613, 0.613, 0.613], [0.613, 0.387, 0.387], [0.387, 0.387, 0.613], [0.387, 0.613, 0.387], [0.307, 0.307, 0.046], [0.307, 0.693, 0.954], [0.693, 0.693, 0.046], [0.693, 0.307, 0.954], [0.046, 0.307, 0.307], [0.954, 0.307, 0.693], [0.046, 0.693, 0.693], [0.954, 0.693, 0.307], [0.307, 0.046, 0.307], [0.693, 0.954, 0.307], [0.693, 0.046, 0.693], [0.307, 0.954, 0.693]]}, "structure_after_relaxing": {"cell_angstrom": [[9.9619, -0.1176, -0.1072], [-0.1175, 9.9535, 0.125], [-0.1066, 0.1245, 9.9311]], "symbols": ["Au", "Au", "Au", "Au", "Au", "Pd", "Pd", "Pd", "Au", "Au", "Au", "Au", "Au", "Au", "Au", "Au", "Au", "Au", "Au", "Au", "Au", "Au", "Au", "Pd", "Au", "Au", "Au", "Au", "Au", "Au", "Au", "Au", "Au", "Au", "Au", "Au", "In", "In", "In", "In", "In", "In", "In", "In", "In", "In", "Pb", "In", "In", "In", "In", "Pb"], "fractional_positions": [[0.10004, 0.12017, 0.12439], [0.09827, 0.90334, 0.90458], [0.88494, 0.90236, 0.12128], [0.87294, 0.12654, 0.90674], [0.32923, 0.31739, 0.32787], [0.36263, 0.63896, 0.64177], [0.67829, 0.6681, 0.33272], [0.66835, 0.33144, 0.6668], [0.8202, 0.83241, 0.83665], [0.82345, 0.17497, 0.18418], [0.16571, 0.18071, 0.83494], [0.18135, 0.81304, 0.1669], [0.34563, 0.02139, 0.03172], [-0.02092, 0.65203, 0.02991], [0.62156, -0.00786, -0.00449], [0.00633, 0.37715, -0.00326], [-0.02489, 0.0256, 0.66157], [0.01371, -0.00563, 0.38389], [0.15484, 0.49799, 0.49164], [0.50312, 0.85006, 0.49143], [0.87031, 0.4871, 0.48569], [0.51485, 0.13508, 0.48581], [0.50115, 0.50825, 0.86184], [0.51016, 0.48697, 0.14761], [0.16776, 0.19877, 0.53474], [0.19981, 0.79031, 0.45084], [0.80549, 0.83411, 0.53196], [0.81759, 0.18079, 0.46821], [0.53718, 0.18579, 0.18465], [0.46658, 0.17681, 0.81914], [0.53706, 0.80336, 0.80268], [0.46907, 0.79538, 0.162], [0.20709, 0.52749, 0.15976], [0.80981, 0.46439, 0.181], [0.81243, 0.5338, 0.82441], [0.19735, 0.46571, 0.80576], [0.63926, 0.61327, 0.61307], [0.62716, 0.37899, 0.37919], [0.38869, 0.36336, 0.6215], [0.39619, 0.60959, 0.36509], [0.32378, 0.31535, 0.02843], [0.30284, 0.69952, 0.93556], [0.68466, 0.68213, 0.03966], [0.6784, 0.31623, 0.96552], [0.03528, 0.32583, 0.30164], [0.95455, 0.32216, 0.70082], [0.03996, 0.6948, 0.689], [0.95789, 0.70264, 0.32026], [0.3031, 0.02802, 0.32157], [0.67746, 0.95582, 0.29885], [0.6808, 0.04253, 0.69756], [0.30144, 0.95557, 0.68491]]}, "additives_sites": "One ordered arrangement, the lowest that the learned potential PET-MAD found on relaxing candidates. It also gave the starting volume.", "run_times": ["search of arrangements with the learned potential PET-MAD (52 atoms): 479 s on 16 vCPUs (Intel Xeon).", "r²SCAN relaxation of the cell (52 atoms): 4,548 s on 16 vCPUs (Intel Xeon).", "r²SCAN relaxation of the cell, 2 runs (52 atoms): 5,350 to 5,460 s each on 60 vCPUs (Intel Xeon).", "r²SCAN bands in the DFT code (52 atoms): 318 s on 60 vCPUs (Intel Xeon)."]}